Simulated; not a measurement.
{"material": "amorphous Ba₀.₇Sc₀.₃O₁.₁₅ on GaN", "family": "amorphous insulators on GaN and silicon carbide", "design": {"channel": "GaN", "host": "Ba", "guest": "Sc", "share": 0.3, "nitrogen": 0}, "what": "one periodic stack of amorphous Ba₀.₇Sc₀.₃O₁.₁₅ and GaN(0001), with two interfaces", "formula": "Ba32Ga120Sc14H18N120O62", "method": "Quenched from the melt with the learned potential PET-MAD, and partly relaxed in r²SCAN with the channel's inner planes held. The barriers use this stack's line-up, HSE06 edges for the channel, and dielectric-dependent PBE0 edges for the vibrating glass. The channel is two mirrored halves, whose backs are capped with hydrogen and face each other across a gap.", "check_against_measurements": {"summary": "Barriers for holes were compared with 18 photoemission values from three groups, mostly of simple oxides on GaN. A change of insulator within one group's values was 0.63 eV off, against 1.03 eV for predicting no change, but among the metal oxides alone it was hardly better than predicting no change. Barriers for electrons failed the same check (1.6 eV off, no better than no change), and oxynitrides, the interface's own dipole and the other properties are unchecked.", "properties": {"barrier for holes": {"bar": "missed, with an error in a change of 0.63 eV, where 0.5 was allowed and predicting no change gives 1.03", "least_change_taken_as_resolved": "0.65 eV"}}, "failed": {"barrier for electrons": "an error in a change of 1.63 eV, against a bar of 0.50 and 1.60 for predicting no change"}}, "known_limit": "Against 12 measured cases on GaN and SiC, ten of this method's conduction edges were within about 0.8 eV, as often high as low. MgO's was about 3 eV too low, and that of an oxide of Al and Ti 1.5 eV too high. So a change in the barrier for electrons between insulators was no better than predicting none.", "caveats": ["By our own rule, a cell is partly crystallised if its cations' strongest Bragg peak is over half a perfect crystal's. Glassy ones have 0.15 to 0.4 of it, and some lie between.", "The hybrid's gaps of these glasses can miss those of real films by about 2 eV either way. Silica's is 9.9 eV against a measured 8.9 (Afanas'ev and Stesmans, 2000), and MgO's barriers on GaN are 2.3 eV for holes and 0.1 for electrons, against a measured 1.2 and 2.8 (Supardan and colleagues, 2019)."], "quench_ps": 13.8, "partly_crystallised": false, "strongest_bragg_peak_of_the_cations": 0.236, "barriers_ev": {"electrons": 0.503, "holes": 0.804}, "r2scan_gap_at_one_k_point_ev": 2.038, "largest_force_left_ev_angstrom": 0.386, "structure_from_learned_potential": {"lattice_angstrom": [[9.567, 5.524, 0.0], [-9.567, 5.524, 0.0], [0.0, 0.0, 51.919]], "sites_fractional": [["Ga", 0.0034, 0.505, 0.5295], ["Ga", 0.149, 0.8157, 0.5403], ["Ga", 0.0038, 0.0007, 0.5412], ["Ga", 0.1659, 0.3322, 0.5412], ["Ga", 0.3303, 0.6617, 0.5415], ["Ga", 0.3354, 0.1667, 0.5425], ["Ga", 0.5007, 0.5025, 0.5422], ["Ga", 0.6738, 0.8421, 0.5445], ["Ga", 0.4901, 0.9923, 0.5445], ["Ga", 0.6726, 0.3448, 0.542], ["Ga", 0.8372, 0.6686, 0.53], ["Ga", 0.8269, 0.1711, 0.5423], ["N", 0.1724, 0.6685, 0.5252], ["N", 0.3231, 0.9918, 0.5303], ["N", 0.1693, 0.1678, 0.5285], ["N", 0.3332, 0.4977, 0.5282], ["N", 0.5019, 0.8319, 0.5302], ["N", 0.502, 0.336, 0.529], ["N", 0.6681, 0.6701, 0.529], ["N", 0.8365, 0.0071, 0.5295], ["N", 0.6577, 0.1667, 0.5299], ["N", 0.8343, 0.5003, 0.5246], ["N", 0.9998, 0.8377, 0.5253], ["N", 0.9989, 0.3335, 0.528], ["Ga", 0.1712, 0.6705, 0.4884], ["Ga", 0.3332, 0.9999, 0.4919], ["Ga", 0.1679, 0.1668, 0.491], ["Ga", 0.333, 0.4996, 0.4909], ["Ga", 0.5008, 0.8342, 0.492], ["Ga", 0.4996, 0.3334, 0.4913], ["Ga", 0.6624, 0.6674, 0.4902], ["Ga", 0.8334, 0.0003, 0.4916], ["Ga", 0.6645, 0.1658, 0.4918], ["Ga", 0.8306, 0.4973, 0.4873], ["Ga", 0.0033, 0.8374, 0.4885], ["Ga", 0.9999, 0.329, 0.4897], ["N", 0.0, 0.5, 0.4781], ["N", 0.1667, 0.8333, 0.4781], ["N", 0.0, 0.0, 0.4781], ["N", 0.1667, 0.3333, 0.4781], ["N", 0.3333, 0.6667, 0.4781], ["N", 0.3333, 0.1667, 0.4781], ["N", 0.5, 0.5, 0.4781], ["N", 0.6667, 0.8333, 0.4781], ["N", 0.5, 0.0, 0.4781], ["N", 0.6667, 0.3333, 0.4781], ["N", 0.8333, 0.6667, 0.4781], ["N", 0.8333, 0.1667, 0.4781], ["Ga", 0.0, 0.5, 0.4404], ["Ga", 0.1667, 0.8333, 0.4404], ["Ga", 0.0, 0.0, 0.4404], ["Ga", 0.1667, 0.3333, 0.4404], ["Ga", 0.3333, 0.6667, 0.4404], ["Ga", 0.3333, 0.1667, 0.4404], ["Ga", 0.5, 0.5, 0.4404], ["Ga", 0.6667, 0.8333, 0.4404], ["Ga", 0.5, 0.0, 0.4404], ["Ga", 0.6667, 0.3333, 0.4404], ["Ga", 0.8333, 0.6667, 0.4404], ["Ga", 0.8333, 0.1667, 0.4404], ["N", 0.1667, 0.6667, 0.428], ["N", 0.3333, 1.0, 0.428], ["N", 0.1667, 0.1667, 0.428], ["N", 0.3333, 0.5, 0.428], ["N", 0.5, 0.8333, 0.428], ["N", 0.5, 0.3333, 0.428], ["N", 0.6667, 0.6667, 0.428], ["N", 0.8333, 1.0, 0.428], ["N", 0.6667, 0.1667, 0.428], ["N", 0.8333, 0.5, 0.428], ["N", 0.0, 0.8333, 0.428], ["N", 1.0, 0.3333, 0.428], ["Ga", 0.1667, 0.6667, 0.3903], ["Ga", 0.3333, 1.0, 0.3903], ["Ga", 0.1667, 0.1667, 0.3903], ["Ga", 0.3333, 0.5, 0.3903], ["Ga", 0.5, 0.8333, 0.3903], ["Ga", 0.5, 0.3333, 0.3903], ["Ga", 0.6667, 0.6667, 0.3903], ["Ga", 0.8333, 1.0, 0.3903], ["Ga", 0.6667, 0.1667, 0.3903], ["Ga", 0.8333, 0.5, 0.3903], ["Ga", 0.0, 0.8333, 0.3903], ["Ga", 1.0, 0.3333, 0.3903], ["N", 0.0, 0.5, 0.378], ["N", 0.1667, 0.8333, 0.378], ["N", 0.0, 0.0, 0.378], ["N", 0.1667, 0.3333, 0.378], ["N", 0.3333, 0.6667, 0.378], ["N", 0.3333, 0.1667, 0.378], ["N", 0.5, 0.5, 0.378], ["N", 0.6667, 0.8333, 0.378], ["N", 0.5, 0.0, 0.378], ["N", 0.6667, 0.3333, 0.378], ["N", 0.8333, 0.6667, 0.378], ["N", 0.8333, 0.1667, 0.378], ["Ga", 0.0, 0.5, 0.3403], ["Ga", 0.1667, 0.8333, 0.3403], ["Ga", 0.0, 0.0, 0.3403], ["Ga", 0.1667, 0.3333, 0.3403], ["Ga", 0.3333, 0.6667, 0.3403], ["Ga", 0.3333, 0.1667, 0.3403], ["Ga", 0.5, 0.5, 0.3403], ["Ga", 0.6667, 0.8333, 0.3403], ["Ga", 0.5, 0.0, 0.3403], ["Ga", 0.6667, 0.3333, 0.3403], ["Ga", 0.8333, 0.6667, 0.3403], ["Ga", 0.8333, 0.1667, 0.3403], ["N", 0.1667, 0.6667, 0.328], ["N", 0.3333, 1.0, 0.328], ["N", 0.1667, 0.1667, 0.328], ["N", 0.3333, 0.5, 0.328], ["N", 0.5, 0.8333, 0.328], ["N", 0.5, 0.3333, 0.328], ["N", 0.6667, 0.6667, 0.328], ["N", 0.8333, 1.0, 0.328], ["N", 0.6667, 0.1667, 0.328], ["N", 0.8333, 0.5, 0.328], ["N", 0.0, 0.8333, 0.328], ["N", 1.0, 0.3333, 0.328], ["H", 0.3333, 1.0, 0.3083], ["H", 0.1667, 0.1667, 0.3083], ["H", 0.3333, 0.5, 0.3083], ["H", 0.5, 0.8333, 0.3083], ["H", 0.6667, 0.6667, 0.3083], ["H", 0.6667, 0.1667, 0.3083], ["H", 0.8333, 0.5, 0.3083], ["H", 0.0, 0.8333, 0.3083], ["H", 1.0, 0.3333, 0.3083], ["Ga", 0.985, 0.4812, 0.0018], ["Ga", 0.168, 0.834, 0.9967], ["Ga", 0.0034, 0.0051, 0.0063], ["Ga", 0.1652, 0.3438, 0.9989], ["Ga", 0.339, 0.666, 0.996], ["Ga", 0.3352, 0.1707, 0.9977], ["Ga", 0.5147, 0.5038, 0.9975], ["Ga", 0.6717, 0.8397, 0.0001], ["Ga", 0.4973, 0.0028, 0.9989], ["Ga", 0.6828, 0.3325, 0.004], ["Ga", 0.8412, 0.6599, 0.9984], ["Ga", 0.834, 0.1846, 0.0015], ["N", 0.1628, 0.6592, 0.009], ["N", 0.3304, 0.0008, 0.0113], ["N", 0.1701, 0.1749, 0.0117], ["N", 0.344, 0.503, 0.0105], ["N", 0.4997, 0.8347, 0.0113], ["N", 0.509, 0.3336, 0.0109], ["N", 0.6778, 0.6735, 0.0111], ["N", 0.8375, 0.0116, 0.0116], ["N", 0.6597, 0.1572, 0.0147], ["N", 0.8363, 0.5037, 0.0157], ["N", 0.002, 0.8351, 0.0113], ["N", 0.0037, 0.3318, 0.0155], ["Ga", 0.167, 0.6657, 0.0483], ["Ga", 0.333, 0.0002, 0.049], ["Ga", 0.1694, 0.1703, 0.0501], ["Ga", 0.3356, 0.5015, 0.0486], ["Ga", 0.499, 0.8332, 0.0491], ["Ga", 0.5006, 0.3337, 0.0493], ["Ga", 0.668, 0.6668, 0.0491], ["Ga", 0.8323, 0.0015, 0.0504], ["Ga", 0.665, 0.1644, 0.0513], ["Ga", 0.8341, 0.5011, 0.0519], ["Ga", 0.0004, 0.8312, 0.0499], ["Ga", 0.001, 0.3333, 0.0516], ["N", 0.0, 0.5, 0.0624], ["N", 0.1667, 0.8333, 0.0624], ["N", 0.0, 0.0, 0.0624], ["N", 0.1667, 0.3333, 0.0624], ["N", 0.3333, 0.6667, 0.0624], ["N", 0.3333, 0.1667, 0.0624], ["N", 0.5, 0.5, 0.0624], ["N", 0.6667, 0.8333, 0.0624], ["N", 0.5, 0.0, 0.0624], ["N", 0.6667, 0.3333, 0.0624], ["N", 0.8333, 0.6667, 0.0624], ["N", 0.8333, 0.1667, 0.0624], ["Ga", 0.0, 0.5, 0.1], ["Ga", 0.1667, 0.8333, 0.1], ["Ga", 0.0, 0.0, 0.1], ["Ga", 0.1667, 0.3333, 0.1], ["Ga", 0.3333, 0.6667, 0.1], ["Ga", 0.3333, 0.1667, 0.1], ["Ga", 0.5, 0.5, 0.1], ["Ga", 0.6667, 0.8333, 0.1], ["Ga", 0.5, 0.0, 0.1], ["Ga", 0.6667, 0.3333, 0.1], ["Ga", 0.8333, 0.6667, 0.1], ["Ga", 0.8333, 0.1667, 0.1], ["N", 0.1667, 0.6667, 0.1124], ["N", 0.3333, 1.0, 0.1124], ["N", 0.1667, 0.1667, 0.1124], ["N", 0.3333, 0.5, 0.1124], ["N", 0.5, 0.8333, 0.1124], ["N", 0.5, 0.3333, 0.1124], ["N", 0.6667, 0.6667, 0.1124], ["N", 0.8333, 1.0, 0.1124], ["N", 0.6667, 0.1667, 0.1124], ["N", 0.8333, 0.5, 0.1124], ["N", 0.0, 0.8333, 0.1124], ["N", 1.0, 0.3333, 0.1124], ["Ga", 0.1667, 0.6667, 0.1501], ["Ga", 0.3333, 1.0, 0.1501], ["Ga", 0.1667, 0.1667, 0.1501], ["Ga", 0.3333, 0.5, 0.1501], ["Ga", 0.5, 0.8333, 0.1501], ["Ga", 0.5, 0.3333, 0.1501], ["Ga", 0.6667, 0.6667, 0.1501], ["Ga", 0.8333, 1.0, 0.1501], ["Ga", 0.6667, 0.1667, 0.1501], ["Ga", 0.8333, 0.5, 0.1501], ["Ga", 0.0, 0.8333, 0.1501], ["Ga", 1.0, 0.3333, 0.1501], ["N", 0.0, 0.5, 0.1624], ["N", 0.1667, 0.8333, 0.1624], ["N", 0.0, 0.0, 0.1624], ["N", 0.1667, 0.3333, 0.1624], ["N", 0.3333, 0.6667, 0.1624], ["N", 0.3333, 0.1667, 0.1624], ["N", 0.5, 0.5, 0.1624], ["N", 0.6667, 0.8333, 0.1624], ["N", 0.5, 0.0, 0.1624], ["N", 0.6667, 0.3333, 0.1624], ["N", 0.8333, 0.6667, 0.1624], ["N", 0.8333, 0.1667, 0.1624], ["Ga", 0.0, 0.5, 0.2001], ["Ga", 0.1667, 0.8333, 0.2001], ["Ga", 0.0, 0.0, 0.2001], ["Ga", 0.1667, 0.3333, 0.2001], ["Ga", 0.3333, 0.6667, 0.2001], ["Ga", 0.3333, 0.1667, 0.2001], ["Ga", 0.5, 0.5, 0.2001], ["Ga", 0.6667, 0.8333, 0.2001], ["Ga", 0.5, 0.0, 0.2001], ["Ga", 0.6667, 0.3333, 0.2001], ["Ga", 0.8333, 0.6667, 0.2001], ["Ga", 0.8333, 0.1667, 0.2001], ["N", 0.1667, 0.6667, 0.2124], ["N", 0.3333, 1.0, 0.2124], ["N", 0.1667, 0.1667, 0.2124], ["N", 0.3333, 0.5, 0.2124], ["N", 0.5, 0.8333, 0.2124], ["N", 0.5, 0.3333, 0.2124], ["N", 0.6667, 0.6667, 0.2124], ["N", 0.8333, 1.0, 0.2124], ["N", 0.6667, 0.1667, 0.2124], ["N", 0.8333, 0.5, 0.2124], ["N", 0.0, 0.8333, 0.2124], ["N", 1.0, 0.3333, 0.2124], ["H", 0.3333, 1.0, 0.2321], ["H", 0.1667, 0.1667, 0.2321], ["H", 0.3333, 0.5, 0.2321], ["H", 0.5, 0.8333, 0.2321], ["H", 0.6667, 0.6667, 0.2321], ["H", 0.6667, 0.1667, 0.2321], ["H", 0.8333, 0.5, 0.2321], ["H", 0.0, 0.8333, 0.2321], ["H", 1.0, 0.3333, 0.2321], ["O", 0.5998, 0.8505, 0.7263], ["Sc", 0.8207, 0.273, 0.6626], ["Ba", 0.1098, 0.6064, 0.9434], ["Ba", 0.4679, 0.7179, 0.878], ["Ba", 0.9391, 0.1029, 0.6012], ["Ba", 0.0856, 0.4247, 0.8765], ["O", 0.6715, 0.6113, 0.8935], ["Ba", 0.2036, 0.4448, 0.6572], ["O", 0.3172, 0.1863, 0.9635], ["O", 0.3035, 0.7282, 0.7642], ["O", 0.817, 0.7616, 0.6989], ["Ba", 0.8203, 0.8707, 0.6549], ["Sc", 0.2074, 0.8031, 0.8672], ["O", 0.0571, 0.8571, 0.8634], ["O", 0.8995, 0.9799, 0.8111], ["O", 0.4671, 0.9751, 0.5797], ["O", 0.5581, 0.3844, 0.8507], ["O", 0.7027, 0.1569, 0.8258], ["O", 0.7288, 0.4191, 0.5743], ["O", 0.3702, 0.6975, 0.9604], ["Ba", 0.0206, 0.6461, 0.6584], ["O", 0.5201, 0.0338, 0.9632], ["O", 0.002, 0.2973, 0.8084], ["O", 0.8944, 0.4, 0.6933], ["O", 0.4955, 0.6383, 0.8271], ["O", 0.1992, 0.2918, 0.696], ["O", 0.1527, 0.3164, 0.5769], ["O", 0.5722, 0.085, 0.7661], ["O", 0.9443, 0.1673, 0.8655], ["O", 0.021, 0.9737, 0.5752], ["Ba", 0.9558, 0.1065, 0.709], ["O", 0.6191, 0.2198, 0.6556], ["O", 0.2651, 0.7049, 0.6449], ["Ba", 0.7442, 0.7114, 0.9405], ["O", 0.5493, 0.5126, 0.9627], ["O", 0.4988, 0.516, 0.5776], ["Ba", 0.6927, 0.4154, 0.718], ["O", 0.3644, 0.6091, 0.7111], ["O", 0.1498, 0.7823, 0.7036], ["O", 0.6318, 0.4559, 0.7857], ["Sc", 0.504, 0.4214, 0.886], ["Sc", 0.9872, 0.7858, 0.7192], ["O", 0.7609, 0.675, 0.8214], ["Ba", 0.6215, 0.2081, 0.6017], ["Ba", 0.0359, 0.8018, 0.8142], ["Ba", 0.4136, 0.2613, 0.6652], ["O", 0.2591, 0.007, 0.7999], ["O", 0.3621, 0.3547, 0.8048], ["Sc", 0.3346, 0.3466, 0.5919], ["O", 0.8295, 0.3283, 0.9788], ["Sc", 0.3519, 0.4119, 0.7189], ["O", 0.5196, 0.4713, 0.6932], ["Sc", 0.4474, 0.399, 0.7687], ["O", 0.6958, 0.8743, 0.9652], ["O", 0.3983, 0.2691, 0.7393], ["Ba", 0.3117, 0.9997, 0.7523], ["Sc", 0.8711, 0.1316, 0.8299], ["O", 0.5927, 0.9107, 0.9113], ["Ba", 0.3203, 0.3919, 0.9406], ["O", 0.9076, 0.6127, 0.7406], ["Sc", 0.6739, 0.9902, 0.7557], ["Ba", 0.7023, 0.3581, 0.9387], ["O", 0.2806, 0.6315, 0.5749], ["Ba", 0.4593, 0.9351, 0.8108], ["Ba", 0.1029, 0.5496, 0.7293], ["Ba", 0.798, 0.6787, 0.5897], ["Ba", 0.8372, 0.5642, 0.8668], ["Ba", 0.7717, 0.3069, 0.7878], ["O", 0.3362, 0.4426, 0.8881], ["O", 0.8622, 0.6114, 0.9652], ["Ba", 0.0283, 0.4824, 0.5899], ["O", 0.9559, 0.7857, 0.6284], ["O", 0.8314, 0.2073, 0.5767], ["Ba", 0.0772, 0.1561, 0.7775], ["O", 0.7002, 0.8482, 0.5795], ["O", 0.6154, 0.8311, 0.7818], ["Sc", 0.6906, 0.8125, 0.8188], ["O", 0.2932, 0.4528, 0.7568], ["O", 0.6892, 0.914, 0.8496], ["O", 0.5759, 0.7515, 0.668], ["O", 0.9504, 0.4007, 0.6355], ["Ba", 0.7771, 0.7171, 0.7668], ["O", 0.4926, 0.2693, 0.907], ["Ba", 0.2435, 0.5272, 0.8055], ["Ba", 0.4637, 0.7627, 0.6044], ["Sc", 0.5969, 0.682, 0.7014], ["Ba", 0.3074, 0.152, 0.8399], ["Ba", 0.4159, 0.8405, 0.682], ["O", 0.3154, 0.3346, 0.6294], ["Ba", 0.6446, 0.1288, 0.877], ["O", 0.5582, 0.5771, 0.7425], ["O", 0.8699, 0.1207, 0.663], ["O", 0.1689, 0.8361, 0.962], ["Sc", 0.5594, 0.4963, 0.8207], ["Sc", 0.4396, 0.6832, 0.7489], ["O", 0.211, 0.6931, 0.8967], ["Ba", 0.8748, 0.9316, 0.8798], ["O", 0.854, 0.3991, 0.8971], ["O", 0.1521, 0.6657, 0.8384], ["O", 0.3885, 0.9714, 0.858], ["O", 0.0362, 0.9434, 0.7424], ["Ba", 0.1912, 0.9256, 0.5996], ["O", 0.1333, 0.3912, 0.9668], ["O", 0.3535, 0.1871, 0.5782], ["Ba", 0.323, 0.0261, 0.9326], ["O", 0.0542, 0.7222, 0.5699], ["O", 0.8665, 0.1436, 0.7516], ["Sc", 0.5399, 0.8782, 0.9479]]}, "structure_after_r2scan": {"lattice_angstrom": [[9.567, 5.524, 0.0], [-9.567, 5.524, 0.0], [0.0, 0.0, 51.919]], "sites_fractional": [["Ga", 0.0028, 0.5056, 0.5312], ["Ga", 0.1486, 0.8144, 0.5403], ["Ga", 0.0028, 0.9996, 0.5417], ["Ga", 0.1645, 0.3307, 0.5418], ["Ga", 0.3281, 0.6597, 0.5419], ["Ga", 0.3338, 0.1648, 0.5421], ["Ga", 0.4987, 0.5, 0.5425], ["Ga", 0.672, 0.8396, 0.5444], ["Ga", 0.4898, 0.9919, 0.5443], ["Ga", 0.6708, 0.3429, 0.5418], ["Ga", 0.8369, 0.6678, 0.5306], ["Ga", 0.8261, 0.1694, 0.5427], ["N", 0.1716, 0.6674, 0.5254], ["N", 0.3222, 0.9904, 0.5301], ["N", 0.1679, 0.1668, 0.5286], ["N", 0.3318, 0.4961, 0.5285], ["N", 0.5002, 0.8302, 0.5303], ["N", 0.5006, 0.3345, 0.5289], ["N", 0.6668, 0.6679, 0.5291], ["N", 0.8355, 0.0056, 0.5297], ["N", 0.6576, 0.1659, 0.5298], ["N", 0.8337, 0.4996, 0.5247], ["N", 0.9993, 0.8369, 0.5255], ["N", 0.9982, 0.3336, 0.5285], ["Ga", 0.1706, 0.6697, 0.4887], ["Ga", 0.3329, 0.9995, 0.4919], ["Ga", 0.1675, 0.1667, 0.4913], ["Ga", 0.3328, 0.4993, 0.4912], ["Ga", 0.5004, 0.8337, 0.4922], ["Ga", 0.4995, 0.3333, 0.4914], ["Ga", 0.6623, 0.6671, 0.4905], ["Ga", 0.8335, 0.0003, 0.4918], ["Ga", 0.6644, 0.1656, 0.4919], ["Ga", 0.8311, 0.4974, 0.4876], ["Ga", 0.0031, 0.8373, 0.4888], ["Ga", 1.0, 0.3296, 0.4902], ["N", 0.0, 0.5, 0.4781], ["N", 0.1667, 0.8333, 0.4781], ["N", 0.0, 0.0, 0.4781], ["N", 0.1667, 0.3333, 0.4781], ["N", 0.3333, 0.6667, 0.4781], ["N", 0.3333, 0.1667, 0.4781], ["N", 0.5, 0.5, 0.4781], ["N", 0.6667, 0.8333, 0.4781], ["N", 0.5, 0.0, 0.4781], ["N", 0.6667, 0.3333, 0.4781], ["N", 0.8333, 0.6667, 0.4781], ["N", 0.8333, 0.1667, 0.4781], ["Ga", 0.0, 0.5, 0.4404], ["Ga", 0.1667, 0.8333, 0.4404], ["Ga", 0.0, 0.0, 0.4404], ["Ga", 0.1667, 0.3333, 0.4404], ["Ga", 0.3333, 0.6667, 0.4404], ["Ga", 0.3333, 0.1667, 0.4404], ["Ga", 0.5, 0.5, 0.4404], ["Ga", 0.6667, 0.8333, 0.4404], ["Ga", 0.5, 0.0, 0.4404], ["Ga", 0.6667, 0.3333, 0.4404], ["Ga", 0.8333, 0.6667, 0.4404], ["Ga", 0.8333, 0.1667, 0.4404], ["N", 0.1667, 0.6667, 0.428], ["N", 0.3333, 1.0, 0.428], ["N", 0.1667, 0.1667, 0.428], ["N", 0.3333, 0.5, 0.428], ["N", 0.5, 0.8333, 0.428], ["N", 0.5, 0.3333, 0.428], ["N", 0.6667, 0.6667, 0.428], ["N", 0.8333, 1.0, 0.428], ["N", 0.6667, 0.1667, 0.428], ["N", 0.8333, 0.5, 0.428], ["N", 0.0, 0.8333, 0.428], ["N", 1.0, 0.3333, 0.428], ["Ga", 0.1667, 0.6667, 0.3903], ["Ga", 0.3333, 1.0, 0.3903], ["Ga", 0.1667, 0.1667, 0.3903], ["Ga", 0.3333, 0.5, 0.3903], ["Ga", 0.5, 0.8333, 0.3903], ["Ga", 0.5, 0.3333, 0.3903], ["Ga", 0.6667, 0.6667, 0.3903], ["Ga", 0.8333, 1.0, 0.3903], ["Ga", 0.6667, 0.1667, 0.3903], ["Ga", 0.8333, 0.5, 0.3903], ["Ga", 0.0, 0.8333, 0.3903], ["Ga", 1.0, 0.3333, 0.3903], ["N", 0.0, 0.5, 0.378], ["N", 0.1667, 0.8333, 0.378], ["N", 0.0, 0.0, 0.378], ["N", 0.1667, 0.3333, 0.378], ["N", 0.3333, 0.6667, 0.378], ["N", 0.3333, 0.1667, 0.378], ["N", 0.5, 0.5, 0.378], ["N", 0.6667, 0.8333, 0.378], ["N", 0.5, 0.0, 0.378], ["N", 0.6667, 0.3333, 0.378], ["N", 0.8333, 0.6667, 0.378], ["N", 0.8333, 0.1667, 0.378], ["Ga", 0.0, 0.5, 0.3403], ["Ga", 0.1667, 0.8333, 0.3403], ["Ga", 0.0, 0.0, 0.3403], ["Ga", 0.1667, 0.3333, 0.3403], ["Ga", 0.3333, 0.6667, 0.3403], ["Ga", 0.3333, 0.1667, 0.3403], ["Ga", 0.5, 0.5, 0.3403], ["Ga", 0.6667, 0.8333, 0.3403], ["Ga", 0.5, 0.0, 0.3403], ["Ga", 0.6667, 0.3333, 0.3403], ["Ga", 0.8333, 0.6667, 0.3403], ["Ga", 0.8333, 0.1667, 0.3403], ["N", 0.1667, 0.6667, 0.328], ["N", 0.3333, 1.0, 0.328], ["N", 0.1667, 0.1667, 0.328], ["N", 0.3333, 0.5, 0.328], ["N", 0.5, 0.8333, 0.328], ["N", 0.5, 0.3333, 0.328], ["N", 0.6667, 0.6667, 0.328], ["N", 0.8333, 1.0, 0.328], ["N", 0.6667, 0.1667, 0.328], ["N", 0.8333, 0.5, 0.328], ["N", 0.0, 0.8333, 0.328], ["N", 1.0, 0.3333, 0.328], ["H", 0.3333, 1.0, 0.3083], ["H", 0.1667, 0.1667, 0.3083], ["H", 0.3333, 0.5, 0.3083], ["H", 0.5, 0.8333, 0.3083], ["H", 0.6667, 0.6667, 0.3083], ["H", 0.6667, 0.1667, 0.3083], ["H", 0.8333, 0.5, 0.3083], ["H", 0.0, 0.8333, 0.3083], ["H", 1.0, 0.3333, 0.3083], ["Ga", 0.9837, 0.4807, 0.0021], ["Ga", 0.1665, 0.8323, 0.9969], ["Ga", 0.0032, 0.0047, 0.0062], ["Ga", 0.1634, 0.3418, 0.9992], ["Ga", 0.3378, 0.6655, 0.9964], ["Ga", 0.3343, 0.1684, 0.9977], ["Ga", 0.5111, 0.502, 0.9976], ["Ga", 0.6707, 0.8379, 0.0001], ["Ga", 0.4981, 0.0019, 0.9987], ["Ga", 0.6824, 0.3329, 0.0036], ["Ga", 0.8386, 0.6594, 0.9982], ["Ga", 0.8338, 0.1843, 0.0011], ["N", 0.1621, 0.6581, 0.0093], ["N", 0.3307, 0.9993, 0.0113], ["N", 0.17, 0.174, 0.0119], ["N", 0.3418, 0.5021, 0.0108], ["N", 0.4998, 0.8342, 0.0114], ["N", 0.508, 0.3325, 0.0109], ["N", 0.6753, 0.6715, 0.0112], ["N", 0.8367, 0.0108, 0.0115], ["N", 0.66, 0.1577, 0.0145], ["N", 0.8353, 0.5036, 0.0156], ["N", 0.0007, 0.8343, 0.0114], ["N", 0.002, 0.331, 0.0157], ["Ga", 0.1668, 0.6654, 0.0484], ["Ga", 0.3332, 0.0001, 0.0489], ["Ga", 0.1694, 0.1702, 0.05], ["Ga", 0.3353, 0.5014, 0.0487], ["Ga", 0.4989, 0.8334, 0.0491], ["Ga", 0.5007, 0.3335, 0.0491], ["Ga", 0.6678, 0.6665, 0.049], ["Ga", 0.8321, 0.0016, 0.0502], ["Ga", 0.6649, 0.1645, 0.0511], ["Ga", 0.8338, 0.5011, 0.0518], ["Ga", 0.0001, 0.8309, 0.0498], ["Ga", 0.0008, 0.3332, 0.0517], ["N", 0.0, 0.5, 0.0624], ["N", 0.1667, 0.8333, 0.0624], ["N", 0.0, 0.0, 0.0624], ["N", 0.1667, 0.3333, 0.0624], ["N", 0.3333, 0.6667, 0.0624], ["N", 0.3333, 0.1667, 0.0624], ["N", 0.5, 0.5, 0.0624], ["N", 0.6667, 0.8333, 0.0624], ["N", 0.5, 0.0, 0.0624], ["N", 0.6667, 0.3333, 0.0624], ["N", 0.8333, 0.6667, 0.0624], ["N", 0.8333, 0.1667, 0.0624], ["Ga", 0.0, 0.5, 0.1], ["Ga", 0.1667, 0.8333, 0.1], ["Ga", 0.0, 0.0, 0.1], ["Ga", 0.1667, 0.3333, 0.1], ["Ga", 0.3333, 0.6667, 0.1], ["Ga", 0.3333, 0.1667, 0.1], ["Ga", 0.5, 0.5, 0.1], ["Ga", 0.6667, 0.8333, 0.1], ["Ga", 0.5, 0.0, 0.1], ["Ga", 0.6667, 0.3333, 0.1], ["Ga", 0.8333, 0.6667, 0.1], ["Ga", 0.8333, 0.1667, 0.1], ["N", 0.1667, 0.6667, 0.1124], ["N", 0.3333, 1.0, 0.1124], ["N", 0.1667, 0.1667, 0.1124], ["N", 0.3333, 0.5, 0.1124], ["N", 0.5, 0.8333, 0.1124], ["N", 0.5, 0.3333, 0.1124], ["N", 0.6667, 0.6667, 0.1124], ["N", 0.8333, 1.0, 0.1124], ["N", 0.6667, 0.1667, 0.1124], ["N", 0.8333, 0.5, 0.1124], ["N", 0.0, 0.8333, 0.1124], ["N", 1.0, 0.3333, 0.1124], ["Ga", 0.1667, 0.6667, 0.1501], ["Ga", 0.3333, 1.0, 0.1501], ["Ga", 0.1667, 0.1667, 0.1501], ["Ga", 0.3333, 0.5, 0.1501], ["Ga", 0.5, 0.8333, 0.1501], ["Ga", 0.5, 0.3333, 0.1501], ["Ga", 0.6667, 0.6667, 0.1501], ["Ga", 0.8333, 1.0, 0.1501], ["Ga", 0.6667, 0.1667, 0.1501], ["Ga", 0.8333, 0.5, 0.1501], ["Ga", 0.0, 0.8333, 0.1501], ["Ga", 1.0, 0.3333, 0.1501], ["N", 0.0, 0.5, 0.1624], ["N", 0.1667, 0.8333, 0.1624], ["N", 0.0, 0.0, 0.1624], ["N", 0.1667, 0.3333, 0.1624], ["N", 0.3333, 0.6667, 0.1624], ["N", 0.3333, 0.1667, 0.1624], ["N", 0.5, 0.5, 0.1624], ["N", 0.6667, 0.8333, 0.1624], ["N", 0.5, 0.0, 0.1624], ["N", 0.6667, 0.3333, 0.1624], ["N", 0.8333, 0.6667, 0.1624], ["N", 0.8333, 0.1667, 0.1624], ["Ga", 0.0, 0.5, 0.2001], ["Ga", 0.1667, 0.8333, 0.2001], ["Ga", 0.0, 0.0, 0.2001], ["Ga", 0.1667, 0.3333, 0.2001], ["Ga", 0.3333, 0.6667, 0.2001], ["Ga", 0.3333, 0.1667, 0.2001], ["Ga", 0.5, 0.5, 0.2001], ["Ga", 0.6667, 0.8333, 0.2001], ["Ga", 0.5, 0.0, 0.2001], ["Ga", 0.6667, 0.3333, 0.2001], ["Ga", 0.8333, 0.6667, 0.2001], ["Ga", 0.8333, 0.1667, 0.2001], ["N", 0.1667, 0.6667, 0.2124], ["N", 0.3333, 1.0, 0.2124], ["N", 0.1667, 0.1667, 0.2124], ["N", 0.3333, 0.5, 0.2124], ["N", 0.5, 0.8333, 0.2124], ["N", 0.5, 0.3333, 0.2124], ["N", 0.6667, 0.6667, 0.2124], ["N", 0.8333, 1.0, 0.2124], ["N", 0.6667, 0.1667, 0.2124], ["N", 0.8333, 0.5, 0.2124], ["N", 0.0, 0.8333, 0.2124], ["N", 1.0, 0.3333, 0.2124], ["H", 0.3333, 1.0, 0.2321], ["H", 0.1667, 0.1667, 0.2321], ["H", 0.3333, 0.5, 0.2321], ["H", 0.5, 0.8333, 0.2321], ["H", 0.6667, 0.6667, 0.2321], ["H", 0.6667, 0.1667, 0.2321], ["H", 0.8333, 0.5, 0.2321], ["H", 0.0, 0.8333, 0.2321], ["H", 1.0, 0.3333, 0.2321], ["O", 0.5575, 0.8154, 0.7258], ["Sc", 0.7706, 0.2325, 0.6618], ["Ba", 0.0999, 0.5969, 0.9438], ["Ba", 0.4379, 0.6964, 0.8777], ["Ba", 0.9256, 0.0892, 0.6028], ["Ba", 0.0548, 0.4065, 0.8765], ["O", 0.6361, 0.5914, 0.8932], ["Ba", 0.2831, 0.4858, 0.6599], ["O", 0.3136, 0.176, 0.9634], ["O", 0.2655, 0.6902, 0.7641], ["O", 0.7809, 0.7338, 0.7], ["Ba", 0.7873, 0.8355, 0.6554], ["Sc", 0.1743, 0.7809, 0.8684], ["O", 0.0202, 0.8303, 0.8652], ["O", 0.8691, 0.9529, 0.8127], ["O", 0.4668, 0.9755, 0.5793], ["O", 0.5254, 0.3586, 0.8509], ["O", 0.6692, 0.1373, 0.8252], ["O", 0.7281, 0.4162, 0.574], ["O", 0.3656, 0.6941, 0.961], ["Ba", 0.007, 0.6248, 0.6573], ["O", 0.52, 0.0276, 0.9629], ["O", 0.9662, 0.2684, 0.8074], ["O", 0.8526, 0.3255, 0.6955], ["O", 0.4634, 0.6118, 0.8275], ["O", 0.1708, 0.2612, 0.6945], ["O", 0.1494, 0.3116, 0.5774], ["O", 0.5387, 0.0483, 0.7666], ["O", 0.8997, 0.1503, 0.8654], ["O", 0.0142, 0.9675, 0.5756], ["Ba", 0.9152, 0.1163, 0.7054], ["O", 0.5599, 0.1561, 0.6623], ["O", 0.2551, 0.6991, 0.6443], ["Ba", 0.7279, 0.697, 0.939], ["O", 0.5373, 0.5043, 0.9628], ["O", 0.4941, 0.5077, 0.578], ["Ba", 0.6499, 0.3689, 0.716], ["O", 0.3295, 0.5727, 0.7107], ["O", 0.1151, 0.753, 0.7031], ["O", 0.5948, 0.4219, 0.7858], ["Sc", 0.4743, 0.4, 0.8857], ["Sc", 0.9517, 0.7527, 0.7198], ["O", 0.7277, 0.6459, 0.8212], ["Ba", 0.6184, 0.2109, 0.6021], ["Ba", 0.004, 0.7881, 0.8151], ["Ba", 0.3522, 0.2021, 0.6672], ["O", 0.2367, 0.9818, 0.801], ["O", 0.328, 0.3282, 0.805], ["Sc", 0.3299, 0.3365, 0.5921], ["O", 0.8298, 0.3304, 0.9785], ["Sc", 0.3163, 0.3743, 0.7192], ["O", 0.4783, 0.4359, 0.692], ["Sc", 0.411, 0.363, 0.7686], ["O", 0.6917, 0.8659, 0.9652], ["O", 0.3629, 0.2328, 0.739], ["Ba", 0.276, 0.9591, 0.7532], ["Sc", 0.8341, 0.1059, 0.8294], ["O", 0.5896, 0.8892, 0.9109], ["Ba", 0.3094, 0.3771, 0.9402], ["O", 0.8644, 0.5681, 0.7377], ["Sc", 0.6382, 0.9532, 0.7555], ["Ba", 0.6872, 0.3471, 0.9386], ["O", 0.2763, 0.6298, 0.5753], ["Ba", 0.4309, 0.9095, 0.812], ["Ba", 0.0691, 0.5184, 0.7279], ["Ba", 0.7961, 0.6742, 0.59], ["Ba", 0.8068, 0.5485, 0.8662], ["Ba", 0.7399, 0.2764, 0.7857], ["O", 0.3042, 0.4163, 0.8883], ["O", 0.8534, 0.61, 0.9651], ["Ba", 0.0184, 0.4687, 0.5918], ["O", 0.9518, 0.7801, 0.6293], ["O", 0.8292, 0.202, 0.5771], ["Ba", 0.0392, 0.121, 0.7767], ["O", 0.6943, 0.8421, 0.5794], ["O", 0.5842, 0.7972, 0.7816], ["Sc", 0.6583, 0.7842, 0.8185], ["O", 0.257, 0.4165, 0.7566], ["O", 0.6516, 0.8937, 0.848], ["O", 0.5344, 0.7102, 0.6684], ["O", 0.8658, 0.3742, 0.6336], ["Ba", 0.7428, 0.6757, 0.7666], ["O", 0.4727, 0.2544, 0.9074], ["Ba", 0.2084, 0.4968, 0.805], ["Ba", 0.4609, 0.7699, 0.6037], ["Sc", 0.5637, 0.6489, 0.7027], ["Ba", 0.2769, 0.1292, 0.8399], ["Ba", 0.4113, 0.8478, 0.6815], ["O", 0.3102, 0.3127, 0.6294], ["Ba", 0.6185, 0.119, 0.8755], ["O", 0.5199, 0.5405, 0.7419], ["O", 0.8147, 0.0772, 0.6579], ["O", 0.1636, 0.8294, 0.9624], ["Sc", 0.5257, 0.4685, 0.8205], ["Sc", 0.4006, 0.6462, 0.7484], ["O", 0.1933, 0.6793, 0.8979], ["Ba", 0.8306, 0.9149, 0.8805], ["O", 0.8291, 0.3873, 0.8975], ["O", 0.1139, 0.6375, 0.8406], ["O", 0.3555, 0.9487, 0.8592], ["O", 0.0009, 0.8854, 0.7484], ["Ba", 0.1873, 0.9208, 0.5999], ["O", 0.1279, 0.38, 0.9669], ["O", 0.3493, 0.1796, 0.5777], ["Ba", 0.3169, 0.0136, 0.9325], ["O", 0.0517, 0.7176, 0.5698], ["O", 0.8311, 0.1058, 0.7516], ["Sc", 0.5361, 0.8692, 0.9475]]}, "definitions": "The barrier for holes is the channel's valence edge less the insulator's, and that for electrons is the insulator's conduction edge less the channel's. By our own rule, the glass's valence edge passes over one filled level for every 20 anions, which in oxides usually puts it 0.2 to 0.7 eV under the highest, and with nitrogen can put it further. Its conduction edge passes over up to as many empty levels that are spread over fewer than ten atoms.", "run_times": ["r²SCAN and HSE06 on the channel's crystal (4 atoms): 11 s on 16 vCPUs (Intel Xeon).", "melt, quench and vibrations of the glass with PET-MAD, 6 runs (99 atoms): 1,649 to 1,700 s each on 4 vCPUs (AMD EPYC).", "r²SCAN relaxation of the glass in the DFT code, 6 runs (99 atoms): 242 to 866 s each on 16 vCPUs (AMD EPYC).", "levels of the glass in the DFT code, once with HSE06 and twice with dielectric-dependent PBE0, 6 runs (99 atoms): 362 to 1,234 s each on 16 vCPUs (AMD EPYC, Intel Xeon).", "melt and quench of the insulator on the channel with PET-MAD, 10 runs (276 atoms): 623 to 1,453 s each on 16 vCPUs (AMD EPYC, Intel Xeon).", "r²SCAN relaxation of the stack in the DFT code, 10 runs (366 atoms): 510 to 2,183 s each on 16 vCPUs (AMD EPYC, Intel Xeon)."]}